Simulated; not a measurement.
{"formula": "Li5CrF8", "space_group": "Cmmm", "property": "orbital make-up of the electronic states", "method": {"name": "r²SCAN+U (U = 1 eV on Cr), with Löwdin's projections of the states", "program": "our DFT code", "known_error": "In our tests on eleven compounds of Cr to Ni, VASP's U, which acts on other orbitals than our DFT code's, gave the d states 1 to 9 points more of the valence edge, in one made the lowest empty state another band's, and moved the d states' centre up by up to 0.4 eV and the anion's p down by up to 0.6 in the five where those were compared, while another choice of orbitals often changes a share by 10 to 60% of itself."}, "notes": ["Our DFT code projects the states on free atoms' orbitals, made orthogonal by Löwdin's method, and our own script averages over energy, so counts and shares are approximate.", "A shell's centre is the mean energy of the middle 80% of its filled states, over all its element's atoms, and its marks are the means around their 10% and 90% points. Its count includes its share of the bonds, so a formally empty shell has one too.", "What a shell has below the lowest energy that is counted, as in the 2s bands of N, O and F, is left out, so its count can be short.", "Energies are from the valence-band top, and states are counted down to −12 eV. A shell may have gaps between its marks, so its centre is a mean and needn't be a level. Weight in a distant band can pull a mark far out, and the centre too.", "The U lowers the filled states of the shell that it acts on and raises the empty ones, so these figures depend on its size.", "The shares of the highest filled and the lowest empty state are means over any states that are degenerate with them. Those within 0.3 eV can differ, since a flatter band nearby can outweigh that state.", "The rest of the states lies in shells that aren't named, such as most elements' outer s, or in no orbital, as between the atoms. Most metals' empty p shells aren't projected on, so their neighbours' counts and shares take in part of that weight.", "The remaining notes are on the crystal's structure and ground state.", "In our tests on five chlorides and bromides, the gap in r²SCAN with a U was up to 1.5 eV too narrow. We have tested no fluoride, whose gap may be several eV too narrow.", "r²SCAN+U can choose the wrong magnetic order, or give one to a crystal that really has none."], "caution": "The crystal's structure or ground state is in some doubt; see the notes after the results.", "values": {"filled_shells": {"Cr 3d": {"electrons_per_atom": 3.9, "centre_eV": -2.09, "lower_mark_eV": -5.2, "upper_mark_eV": 0.0}, "F 2p": {"electrons_per_atom": 5.7, "centre_eV": -3.52, "lower_mark_eV": -4.9, "upper_mark_eV": -2.4}}, "shares_within_0.3_eV_of_the_valence_band_top_percent": {"Cr 3d": 71, "F 2p": 26, "the rest": 4}, "shares_within_0.3_eV_of_the_conduction_band_bottom_percent": {"Cr 3d": 73, "F 2p": 21, "the rest": 6}, "shares_of_the_highest_filled_state_percent": {"Cr 3d": 69, "F 2p": 28, "the rest": 3}, "shares_of_the_lowest_empty_state_percent": {"Cr 3d": 75, "F 2p": 19, "the rest": 6}, "other_spins_edge_below_the_valence_band_top_eV": 2.13, "other_spins_edge_above_the_conduction_band_bottom_eV": 0.67, "top_and_bottom_have_opposite_spins": false}, "structure": {"cell": {"a": 5.707, "b": 8.192, "c": 5.849}, "sites": [["Li", "2a", 0, 0, 0], ["Li", "8m", 0.25, 0.25, 0.2253], ["Cr", "2d", 0, 0, 0.5], ["F", "4i", 0, 0.2342, 0], ["F", "4j", 0, 0.2329, 0.5], ["F", "8o", 0.2258, 0, 0.2608]], "relaxed_in": "r²SCAN+U (U = 1 eV on Cr)", "starting_structure": "a calculated one from the Open Quantum Materials Database"}, "ground_state": {"method": "r²SCAN+U", "program": "our DFT code", "energy_above_hull_meV_per_atom": 41, "magnetic_order": "ferromagnetic", "kind_of_order_is_decided_in_this_method": false}, "notes_on_the_results": {"notes": ["The remaining notes are on the crystal's structure and ground state.", "The magnetic order is undecided, since the lowest states are too close to rank with confidence.", "The gap depends on the order: in r²SCAN+U and on the same k-points, another state, with opposed spins and no net moment, has a gap that is 0.07 eV wider."]}, "run_times": {"this_property": ["Our DFT code, r²SCAN+U single point with density of states (14 atoms, 180 k-points, 1,440-point k-mesh for the density of states, spin-polarised): 35 s on 16 vCPUs (Intel Xeon)."]}}